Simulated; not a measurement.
{"formula": "AuTiF6", "space_group": "P-1", "property": "lattice thermal conductivity", "of": {"temperature_K": 300}, "method": {"name": "the phonons' Boltzmann equation by relaxation times, with three-phonon and isotope scattering but none by spins, and wave-like tunnelling between branches, on forces from r²SCAN+U+rVV10", "program": "The DFT code and phono3py 4.13, with our own scripts for the force constants", "known_error": "In our tests near 300 K, some in PBEsol, crystals that were too anharmonic for this method or had imaginary modes came out at 0.3 to 4 times the measured value."}, "notes": ["The crystal is taken as perfectly ordered, and any mixing of its elements on one kind of site, as in a solid solution, would usually lower the conductivity, and greatly if their masses differ widely.", "The forces are those of the antiferromagnetic state that was calculated, at 0 K. Heat that the spins carry is left out, and so is their scattering of phonons. That scattering would lower the lattice's part, above all where the spins are disordered. In our test at 300 K, MnF₂, MnO and MnTe, and NiO and Fe₂O₃ with a U, came out at 0.7 to 1.4 times their measured conductivities, but Cr₂O₃ at 3.4 times.", "An element's sites are numbered in the order in which the structure lists them.", "Wavevectors q are in the reciprocal axes of the conventional cell.", "The values leave out spin–orbit coupling.", "The remaining notes are on the crystal's structure and ground state.", "With spin–orbit coupling a gap in r²SCAN+U+rVV10 is usually too narrow, so it needn't be nearer the real one than the gap without.", "r²SCAN+U+rVV10 can choose the wrong magnetic order, or give one to a crystal that really has none."], "caution": "Some of these results are doubtful; see the notes after them.", "values": {"conductivity_W_per_m_K": null}, "structure": {"cell": {"a": 4.999, "b": 5.008, "c": 5.47, "alpha": 66.73, "beta": 87.76, "gamma": 61.4}, "sites": [["Au", "1a", 0, 0, 0], ["Ti", "1f", 0.5, 0, 0.5], ["F", "2i", 0.1393, 0.1459, 0.2626], ["F", "2i", 0.2425, 0.1888, 0.7228], ["F", "2i", 0.4847, 0.3965, 0.2959]], "relaxed_in": "r²SCAN+U+rVV10 (U = 1.4 eV on Ti)", "starting_structure": "a calculated one from the Alexandria database"}, "ground_state": {"method": "r²SCAN+U+rVV10", "program": "dft", "energy_above_hull_meV_per_atom": 49, "magnetic_order": "antiferromagnetic"}, "notes_on_the_results": {"notes": ["The conductivity isn't settled, since the fitted force constants give imaginary phonons, among them one of 10i cm⁻¹ at q = (0, 1/4, 1/12) (in the Brillouin zone of P-1), with 55% of its kinetic energy on Au, 32% on F (11% on F3 and 11% on F2) and 13% on Ti, which may be the fit's error or a real instability.", "With the imaginary modes simply left out, phono3py gives 2.2 W/(m K) at 300 K, as a mean over directions, with principal values from 1.4 to 2.8. That is by relaxation times and tunnelling, and without four-phonon scattering. It may be far off, and counts as no value. In our test in DFT, five real crystals with modes of up to 110i cm⁻¹ came out at 0.3 to 1.9 times their measured conductivities.", "A separate calculation of its harmonic spectrum, by frozen waves, found no imaginary mode at its own wavevectors.", "The remaining notes are on the crystal's structure and ground state.", "The crystal has moments on Au, which has no U, and in our tests on such compounds the gap in r²SCAN+U+rVV10 was typically a third of HSE06's."]}, "run_times": {"this_property": ["Drawing of randomly displaced supercells: 2 s on 4 vCPUs (Intel Xeon).", "r²SCAN+U+rVV10 single point, 90 runs (spin-polarised): from 12 s (48 atoms, 2×2×2 k-mesh) to 80 s (80 atoms, 18 k-points) on 16 vCPUs (AMD EPYC), summing to 48 min.", "PBEsol+U single point, 4 runs (16 atoms, spin-polarised): from 10 s (24 k-points, light settings) to 14 s (48 k-points) on 4 vCPUs (AMD EPYC), summing to 47 s.", "PBEsol+U search for the lowest filling of the orbitals, 2 runs (16 atoms, 18 k-points, spin-polarised, light settings): 5 to 7 s each on 4 vCPUs (AMD EPYC).", "PBEsol+U relaxation, 3 runs (16 atoms, spin-polarised): from 8 s (40 k-points, 2 steps) to 26 s (168 k-points, 2 steps) on 16 vCPUs (AMD EPYC), summing to 57 s.", "PBEsol+U single point with band energies, 2 runs (16 atoms, 168 k-points, spin-polarised): 18 s (bands at 145 k-points) and 28 s (bands at 74 k-points) on 16 vCPUs (AMD EPYC).", "PBEsol+U DFPT permittivity and Born charges with their ground state (16 atoms, 75 k-points, further k-points of its own for the field's response, spin-polarised): 64 s on 16 vCPUs (AMD EPYC).", "phono3py, harmonic phonons, after a fit of force constants to given forces (8 atoms, 1,331 q-points): 86 s on 16 vCPUs (AMD EPYC).", "phono3py, phonon Boltzmann transport by relaxation times with three-phonon scattering, after a fit of force constants to given forces (8 atoms, 1,331 q-points): 8.0 min on 16 vCPUs (AMD EPYC).", "Together these used 16 vCPU-hours."]}}